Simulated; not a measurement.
{"formula": "Cs2LiSbBr6", "space_group": "Fm-3m", "property": "orbital make-up of the electronic states", "method": {"name": "r²SCAN+rVV10, with Löwdin's projections of the states", "program": "our DFT code", "known_error": "In our tests on 61 crystals, our DFT code and VASP agreed within 0.05 eV on a centre and 1 point on a share nine times in ten, but another choice of orbitals often changes a share by 10 to 60% of itself, and typically moves a centre by 0.1 eV, or by 0.3 for an early metal's d and 0.7 for a metal's p."}, "notes": ["Our DFT code projects the states on free atoms' orbitals, made orthogonal by Löwdin's method, and our own script averages over energy, so counts and shares are approximate.", "A shell's centre is the mean energy of the middle 80% of its filled states, over all its element's atoms, and its marks are the means around their 10% and 90% points. Its count includes its share of the bonds, so a formally empty shell has one too.", "Energies are from the valence-band top, and states are counted down to −17 eV. A shell may have gaps between its marks, so its centre is a mean and needn't be a level. Weight in a distant band can pull a mark far out, and the centre too.", "The shares of the highest filled and the lowest empty state are means over any states that are degenerate with them. Those within 0.3 eV can differ, since a flatter band nearby can outweigh that state.", "The rest of the states lies in shells that aren't named, such as most elements' outer s, or in no orbital, as between the atoms. Most metals' empty p shells aren't projected on, so their neighbours' counts and shares take in part of that weight.", "The empty d shell of Cs isn't projected on, so the other atoms' shares take in part of that weight.", "These states are calculated without spin–orbit coupling, which would split Br 4p, Cs 5p and Sb 5p.", "The remaining notes are on the crystal's structure and ground state.", "The gap of a halide in r²SCAN+rVV10 is typically 25 to 35% too narrow, by our tests."], "structure": {"cell": {"a": 10.984}, "sites": [["Cs", "8c", 0.25, 0.25, 0.25], ["Li", "4a", 0, 0, 0], ["Sb", "4b", 0.5, 0.5, 0.5], ["Br", "24e", 0.2463, 0, 0]], "relaxed_in": "r²SCAN+rVV10", "starting_structure": "a calculated one from the Materials Project"}, "values": {"filled_shells": {"Cs 5p": {"electrons_per_atom": 6.0, "centre_eV": -7.24, "lower_mark_eV": -7.3, "upper_mark_eV": -7.2}, "Sb 5s": {"electrons_per_atom": 2.0, "centre_eV": -7.52, "lower_mark_eV": -11.7, "upper_mark_eV": -0.3}, "Sb 5p": {"electrons_per_atom": 2.1, "centre_eV": null, "lower_mark_eV": null, "upper_mark_eV": -3.3}, "Br 4p": {"electrons_per_atom": 5.6, "centre_eV": -1.93, "lower_mark_eV": -3.7, "upper_mark_eV": -1.0}}, "shares_within_0.3_eV_of_the_valence_band_top_percent": {"Br 4p": 77, "Sb 5s": 20, "the rest": 2}, "shares_within_0.3_eV_of_the_conduction_band_bottom_percent": {"Sb 5p": 60, "Br 4p": 19, "the rest": 21}, "shares_of_the_highest_filled_state_percent": {"Br 4p": 77, "Sb 5s": 21, "the rest": 2}, "shares_of_the_lowest_empty_state_percent": {"Sb 5p": 60, "Br 4p": 14, "the rest": 26}}, "ground_state": {"method": "r²SCAN+rVV10", "program": "our DFT code", "energy_above_hull_meV_per_atom": 8, "magnetic_order": "none"}, "notes_on_the_results": {"notes": ["Part of Sb 5p lies far down, among the s bands, which pull its lower mark down to −13.4 eV, and can pull its centre too, which comes out at −4.80 eV, so neither is given as a value.", "The highest energy at which Cs 5p holds most of the states is −7.17 eV, and the next band begins 2.65 eV above that."]}, "run_times": {"this_property": ["Our DFT code, r²SCAN+rVV10 single point with density of states (10 atoms, 4×4×4 k-mesh, 9×9×9 k-mesh for the density of states): 9 s on 16 vCPUs (Intel Xeon)."]}}